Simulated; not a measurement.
{"formula": "Na3U2PuN6", "space_group": "C2/m", "property": "effective masses", "method": {"name": "r²SCAN without spin–orbit coupling or phonons, as the bare bands' conductivity masses, averaged over each edge's carriers at 300 K", "program": "The DFT code and BoltzTraP2 26.3.1"}, "notes": ["A carrier's mass is the harmonic mean over directions.", "The distance to the next band is the least at one k-point, among the states within 0.1 eV of the edge.", "The masses are averaged over magnetic domains.", "A density-of-states mass is that of one band with both spins which would hold as many carriers.", "The moments are held in their order, which a real crystal may have lost at 300 K. Another order, even of nearly the same energy, can halve or double a heavy mass.", "Values are capped at 50 mₑ. A heavier mass is only rough, and the interpolation's noise can make it far too light.", "In reality an actinide's 5f bands are much changed by spin–orbit coupling and by correlation, which are left out, so the figures for any edge that is made of them are only a rough guide.", "The remaining notes are on the crystal's structure and ground state.", "A partly filled 5f shell has several states in r²SCAN, and a calculation can end in one that is up to 0.1 eV per atom above the lowest, with another gap and another ranking of the magnetic orders. In our tests against measurement, r²SCAN bound U₂N₃ too strongly, by 0.12 to 0.15 eV per atom, though it had UN's formation energy right.", "The ground state's moments on uranium and plutonium are the spins alone, without the orbital moments that spin–orbit coupling brings. The real moments on uranium and plutonium, and their order, may be quite different, or they may vanish.", "r²SCAN puts the filled 5f levels of uranium and plutonium too high and the empty ones too low, so the real gap may be much wider than r²SCAN's.", "r²SCAN can choose the wrong magnetic order, or give one to a crystal that really has none."], "caution": "Some of these results are doubtful; see the notes after them.", "structure": {"cell": {"a": 15.107, "b": 3.516, "c": 6.918, "beta": 102.25}, "sites": [["Na", "2a", 0, 0, 0], ["Na", "4i", 0.3321, 0, 0.6653], ["U", "4i", 0.3335, 0, 0.1687], ["Pu", "2c", 0, 0, 0.5], ["N", "4i", 0.1579, 0, 0.6285], ["N", "4i", 0.183, 0, 0.0459], ["N", "4i", 0.4792, 0, 0.2738]], "relaxed_in": "r²SCAN", "starting_structure": "a calculated one from the Alexandria database"}, "values": {"electron_mass_mₑ": 19, "electron_masses_by_direction_mₑ": {"along b": 13, "at 20° from the normal to the ab plane": 19, "at 20° from a": 34}, "electron_density_of_states_mass_mₑ": 9.1, "effective_density_of_conduction_states_at_300_K_per_cm3": 6.9e+20, "distance_to_the_next_conduction_band_of_its_spin_eV": 0.0, "distance_to_the_conduction_bottom_of_the_other_spin_eV": 0.16, "hole_mass_mₑ": 49, "hole_masses_by_direction_mₑ": {"at 23° from [101]": 23, "at 19° from [10−1]": "over 50", "along b": "over 50"}, "hole_density_of_states_mass_mₑ": 13, "effective_density_of_valence_states_at_300_K_per_cm3": 1.1e+21, "distance_to_the_next_valence_band_of_its_spin_eV": 0.09, "distance_to_the_valence_top_of_the_other_spin_eV": 1.2}, "ground_state": {"method": "r²SCAN", "program": "dft", "energy_above_hull_meV_per_atom": 0, "magnetic_order": "ferromagnetic"}, "notes_on_the_results": {"notes": ["Holes: 23.4 mₑ at 23° from [101], 98 at 19° from [10−1] and 120 along b, with a harmonic mean of 49.1. Their density-of-states mass, that of one band with both spins which would hold as many carriers as all their valleys do, is 12.7 mₑ. At the edge's own wavevector, the next band of its spin lies 0.24 eV lower. Among the states within 0.1 eV of the edge, that vertical distance falls to about 0.09 eV. The other spin's edge lies about 1.20 eV lower.", "The gap of these bands, 0.35 eV, is well under HSE06's, 2.04, so their edges may be other states than the real ones, or have other shapes.", "The magnetic cell is twice as large as the crystal's primitive cell. That folds the bands, so the next band can be the same one, brought from another wavevector.", "The remaining notes are on the crystal's structure and ground state.", "A distortion to a lower symmetry shifts atoms by up to 0.05 Å, which is averaged out in the structure that is given."], "on_the_method": {"known_error": "We have no test on magnets or on bands as narrow as its electrons' and holes', whose masses depend strongly on the functional, and whose real carriers often hop as small polarons."}}, "run_times": {"this_property": ["r²SCAN single point with band energies, 5 runs (24 atoms, 120 k-points, spin-polarised): from 4.0 min (bands at 2 k-points) to 6.1 min (bands at 320 k-points) on 16 vCPUs (Intel Xeon), summing to 26 min.", "BoltzTraP2, band interpolation and Boltzmann transport (24 atoms, 13 bands, 342 irreducible k-points): 3 s on 4 vCPUs (AMD EPYC).", "Together these used 6.8 vCPU-hours."]}}